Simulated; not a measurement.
{"formula": "Zn4(P2S6)3", "space_group": "C2/m", "property": "large polarons", "method": {"name": "r²SCAN+rVV10, by Fröhlich's model and Feynman's solution of it, from the band masses, the Born charges and the vibrations at Γ, with the response to a field in r²SCAN", "program": "dft", "known_error": "In our tests on six simple semiconductors and halides, the electrons' coupling lay within 20% of the value that follows from measurements in five (listed by Devreese, arXiv:cond-mat/0004497) and was half of it in CuCl (whose measured phonon we took from memory), and holes, edges of d or f bands and compounds of Pb, Bi or Po weren't tested."}, "notes": ["Masses are in electron masses, at the polar phonons' energy from each band edge, and α is the Fröhlich coupling. The model leaves out short-range forces, which can trap a carrier whatever its α.", "Here k is in the reciprocal vectors of the cell that is given.", "The remaining notes are on the crystal's structure and ground state.", "The gap in r²SCAN+rVV10 is typically 20 to 30% too narrow, by our tests."], "values": {"electron_frohlich_coupling": 1.48, "electron_polaron_binding_meV": 59, "electron_polaron_mass_m_e": 3.3, "hole_frohlich_coupling": 1.41, "hole_polaron_binding_meV": 57, "hole_polaron_mass_m_e": 2.1, "mean_longitudinal_polar_phonon_meV": 39}, "structure": {"cell": {"a": 18.169, "b": 10.608, "c": 6.531, "beta": 95.74}, "sites": [["Zn", "8j", 0.1255, 0.1738, 0.1751], ["P", "4i", 0.0241, 0, 0.8495], ["P", "4i", 0.2805, 0, 0.1228], ["P", "4i", 0.3751, 0, 0.7923], ["S", "4i", 0.0733, 0, 0.3441], ["S", "4i", 0.2583, 0, 0.7954], ["S", "4i", 0.3966, 0, 0.119], ["S", "8j", 0.0804, 0.1621, 0.829], ["S", "8j", 0.0842, 0.3498, 0.3419], ["S", "8j", 0.2474, 0.3383, 0.7469]], "relaxed_in": "r²SCAN+rVV10", "starting_structure": "a measured one from the Crystallography Open Database"}, "ground_state": {"method": "r²SCAN+rVV10", "program": "dft", "energy_above_hull_meV_per_atom": 0, "magnetic_order": "none"}, "notes_on_the_results": {"notes": ["ε∞ is 4.85 and ε₀ is 6.47, and 1/ε∞ − 1/ε₀, as a mean over directions, is 0.0499. The longitudinal polar modes that screen most lie between 14 and 78 meV. One mean stands for them only roughly.", "Electrons, at Γ: the conductivity mass is 2.3, and α uses ⟨√m⟩² = 2.5. Summed over the polar modes, α is 1.48, and with a mean phonon of 39 meV the length √(ħ/2mω) is 6.2 Å. The polaron is bound by 59.1 meV, and its mass is 3.3. With the band's anisotropy, the coupling adds to the polaron's mass, to first order, as α = 1.91 would in a round band. By direction and band, the masses run from about 1.2 to 16 or more, so one mass stands for them only roughly. At 0.48 Å⁻¹ from this edge the band is still within 0.03 eV of it, so these carriers' values are rough.", "Holes, at the zone-boundary point k = (1, 0, 0): the conductivity mass is 1.4, and α uses ⟨√m⟩² = 2.0. Summed over the polar modes, α is 1.41, and with a mean phonon of 40 meV the length √(ħ/2mω) is 6.9 Å. The polaron is bound by 56.7 meV, and its mass is 2.1. With the band's anisotropy, the coupling adds to the polaron's mass, to first order, as α = 2.18 would in a round band. By direction and band, the masses run from about 0.54 to 13 or more, so one mass stands for them only roughly.", "Each band within 0.12 eV of an edge is calculated out to 0.4 Å⁻¹ from it, and interpolated smoothly between the calculated directions. The conductivity mass is from the carriers' mean squared speed in those bands, by Boltzmann's weights. Their kT is set to two fifths of the phonons' energy, so that a parabolic band's current would be carried at that energy.", "For the coupling and the range of masses, a band is taken as a parabola in each direction, which understates α and the polaron's mass where it flattens further out. Where it doesn't reach the phonons' energy, the parabola is fitted where it comes nearest to that, and is rough. In the coupling, a split-off band counts by its Boltzmann factor at 300 K, or is left out if it's over 0.04 eV away and flat in some direction. A polaron's mass is the conductivity mass times the factor that Feynman's whole solution gives for the ellipsoid that best fits its band."]}, "run_times": {"this_property": ["r²SCAN+rVV10 finite-difference Γ-point phonons with their ground state (28 atoms, 30 k-points): 7.8 min on 16 vCPUs (AMD EPYC).", "r²SCAN DFPT permittivity and Born charges with their ground state (28 atoms, 30 k-points, further k-points of its own for the field's response): 62 s on 16 vCPUs (AMD EPYC).", "r²SCAN+rVV10 single point with band energies, 2 runs (28 atoms, 24 k-points, bands at 105 k-points): 25 to 26 s each on 16 vCPUs (AMD EPYC).", "Together these used 2.6 vCPU-hours."]}}